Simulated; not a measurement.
{"formula": "Cs2Ag2ZrSe2S2", "space_group": "C2", "property": "relaxed structure and formation energy", "method": {"name": "r²SCAN+rVV10", "program": "dft"}, "notes": ["A learned potential took the relaxation's first steps, and DFT finished it. No distortion of lower symmetry was looked for, except any that an order of spins or orbitals brings, so the crystal may be unstable against one.", "The hull is built from a list of measured and predicted phases of these elements, in the same method. Most of those were relaxed by a learned potential and then loosely by DFT, which in a few left the potential's cell as it was.", "In our tests the cohesive energies of 22 transition metals missed by 0.4 eV per atom on average, and a compound carries its elements' errors in proportion.", "A label such as Ag1 counts that element's sites, in the structure's order.", "Our list of phases has no other structure of this formula, so none was compared.", "r²SCAN+rVV10 puts Cu's and Ag's filled d levels too high, so such a compound's gap is typically 0.6 to 1.1 eV too narrow, and can close."], "structure": {"cell": {"a": 6.184, "b": 14.071, "c": 6.176, "beta": 91.24}, "sites": [["Cs", "4c", 0.2442, 0, 0.7297], ["Ag", "2a", 0, 0.24, 0], ["Ag", "2b", 0, 0.742, 0.5], ["Zr", "2a", 0, 0.7434, 0], ["Se", "4c", 0.2417, 0.8491, 0.2383], ["S", "4c", 0.2217, 0.6423, 0.778]], "relaxed_in": "r²SCAN+rVV10", "before_relaxation": {"source": "a calculated one from the Open Quantum Materials Database", "space_group": "C2", "cell": {"a": 6.297, "b": 14.456, "c": 6.281, "beta": 90.98}, "sites": [["Cs", "4c", 0.2496, 0, 0.7353], ["Ag", "2a", 0, 0.2432, 0], ["Ag", "2b", 0, 0.7437, 0.5], ["Zr", "2a", 0, 0.7455, 0], ["Se", "4c", 0.2364, 0.8504, 0.2353], ["S", "4c", 0.2201, 0.6464, 0.78]]}}, "values": {"formation_energy_eV_per_atom": -1.199, "energy_above_hull_meV_per_atom": 23, "cohesive_energy_eV_per_atom": 4.03, "band_gap_eV": 2.34, "gap_is_direct": false, "least_direct_gap_eV": 2.76, "density_g_per_cm3": 4.91, "volume_Å3_per_atom": 29.85, "magnetic_order": "none", "dimensions_of_bonding": 3, "is_polar": true, "nearest_neighbours_Å": {"Zr–S": 2.42, "Zr–Se": 2.55, "Ag–S": 2.58, "Cs–S": 3.57}, "neighbours": {"Cs": "4 S at 3.57 to 3.82 Å and 4 Se at 3.69 to 3.82 Å [CsS₄Se₄ cube]", "Ag1": "2 S at 2.58 Å, 2 Se at 2.68 Å and 2 Zr at 3.09 Å [AgS₂Se₂ tetrahedron, angles 101 to 115°]", "Ag2": "2 S at 2.59 Å, 2 Se at 2.69 Å and 2 Zr at 3.09 Å [AgS₂Se₂ tetrahedron, angles 101 to 114°]", "Zr": "2 S at 2.42 Å, 2 Se at 2.55 Å and 4 Ag at 3.09 Å [ZrS₂Se₂ tetrahedron]", "Se": "1 Zr at 2.55 Å, 2 Ag at 2.68 and 2.69 Å and 4 Cs at 3.69 to 3.82 Å", "S": "1 Zr at 2.42 Å, 2 Ag at 2.58 and 2.59 Å and 4 Cs at 3.57 to 3.82 Å"}, "lowest_mixture_of_other_formulas": [{"formula": "CsAg3Se2", "space_group": "C2/m", "share_of_atoms": 0.333, "formation_energy_eV_per_atom": -0.534, "structure_is_from": "the Materials Project"}, {"formula": "Cs2ZrSeS2", "space_group": "Cmcm", "share_of_atoms": 0.333, "formation_energy_eV_per_atom": -1.76, "structure_is_by_analogy": true}, {"formula": "CsAgZrS3", "space_group": "P2_1/m", "share_of_atoms": 0.222, "formation_energy_eV_per_atom": -1.413, "structure_is_from": "OQMD"}, {"formula": "CsAgZrSe3", "space_group": "P2_1/m", "share_of_atoms": 0.111, "formation_energy_eV_per_atom": -1.294, "structure_is_from": "OQMD"}], "energy_above_that_mixture_meV_per_atom": 23}, "notes_on_the_results": {"notes": ["Through its 2 Se and 2 S, each Ag shares edges with 2 Zr, and corners with 4 Ag (Ag–S/Se–Ag 111 to 114°). Through its 2 Se and 2 S, Zr shares edges with 4 Ag. That count leaves out Cs.", "The formation energy is relative to bcc Cs, fcc Ag, ω-Zr (lower in r²SCAN+rVV10 than its usual form), trigonal Se and orthorhombic S₈.", "No moments survive from a start with parallel spins.", "The band gap is indirect, from the zone-boundary point k = (0.5, 0.5, −0.5) to the zone-boundary point k = (0, 1, 0). The least direct gap lies at the zone-boundary point k = (0, 1, 0). Here k is in the reciprocal axes of the conventional cell."], "on_the_method": {"known_error": "On compounds with a large volume per atom in our tests, it missed measured formation enthalpies by 0.06 eV per atom and volumes by 1.7% on average. Its competing phases and elements may have used any of our builds. Put on one zero, their energies agreed within 0.13 meV per atom in nine of ten, but about one magnetic run in fifty ended in another state."}}, "run_times": {"relaxation_and_ground_state": ["The learned potential PET-MAD, first guess at the structure, which DFT may not use (9 atoms): 12 s on 4 vCPUs (AMD EPYC).", "r²SCAN+rVV10 single point, 2 runs (9 atoms): 24 s (32 k-points, spin-polarised) and 48 s (144 k-points) on 4 vCPUs (Intel Xeon).", "r²SCAN+rVV10 relaxation (9 atoms, 32 k-points, 6 steps): 56 s on 4 vCPUs (Intel Xeon).", "r²SCAN+rVV10 single point with band energies (9 atoms, 32 k-points, bands at 91 k-points): 10 s on 16 vCPUs (Intel Xeon).", "r²SCAN+rVV10 single point with band energies (9 atoms, 32 k-points, bands at 32 k-points): 22 s on 4 vCPUs (Intel Xeon).", "Together these used 13 vCPU-minutes."]}}